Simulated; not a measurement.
{"formula": "YVO3", "space_group": "C2/c", "property": "effective masses", "method": {"name": "r²SCAN+U without spin–orbit coupling or phonons, as the bare bands' conductivity masses, averaged over each edge's carriers at 300 K", "program": "The DFT code and BoltzTraP2 26.3.1"}, "notes": ["A carrier's mass is the harmonic mean over directions.", "The distance to the next band is the least at one k-point, among the states within 0.1 eV of the edge.", "The masses are averaged over magnetic domains.", "The moments are held in their order, which a real crystal may have lost at 300 K. Another order, even of nearly the same energy, can halve or double a heavy mass.", "These masses can depend strongly on the U, and with the same U two codes differed by a quarter in one of our tests. Real carriers in such a crystal may hop as small polarons, which are left out.", "The remaining notes are on the crystal's structure and ground state.", "In our tests on oxides, the gap in r²SCAN with a U missed measured ones by 0.5 eV on average, and was about as often too wide as too narrow.", "r²SCAN+U can choose the wrong magnetic order, or give one to a crystal that really has none."], "caution": "Some of these results are doubtful; see the notes after them.", "structure": {"cell": {"a": 9.627, "b": 5.501, "c": 9.219, "beta": 110.49}, "sites": [["Y", "8f", 0.1418, 0.1905, 0.6338], ["V", "4c", 0.25, 0.25, 0], ["V", "4e", 0, 0.2814, 0.25], ["O", "8f", 0.0667, 0.2266, 0.0702], ["O", "8f", 0.1484, 0.4596, 0.8252], ["O", "8f", 0.1706, 0.0411, 0.3653]], "relaxed_in": "r²SCAN+U (U = 1 eV on V)", "starting_structure": "a calculated one from the Alexandria database"}, "values": {"electron_mass_mₑ": 15, "electron_masses_by_direction_mₑ": {"at 13° from a": 11, "at 13° from the normal to the ab plane": 18, "along b": 20}, "electron_density_of_states_mass_mₑ": 9.3, "effective_density_of_conduction_states_at_300_K_per_cm3": 7.2e+20, "distance_to_the_next_conduction_band_of_its_spin_eV": 0.06, "hole_mass_mₑ": 16, "hole_masses_by_direction_mₑ": {"at 16° from the normal to the bc plane": 11, "along b": 15, "at 16° from c": 42}, "hole_density_of_states_mass_mₑ": 13, "effective_density_of_valence_states_at_300_K_per_cm3": 1.2e+21, "distance_to_the_next_valence_band_of_its_spin_eV": 0.04}, "ground_state": {"method": "r²SCAN+U", "program": "dft", "energy_above_hull_meV_per_atom": 50, "magnetic_order": "antiferromagnetic"}, "notes_on_the_results": {"notes": ["The gap of these bands, 1.28 eV, is well under HSE06's, 2.84, but HSE06 can overstate the gaps of such compounds, so either may be the nearer.", "The magnetic cell is twice as large as the crystal's primitive cell. That folds the bands, so the next band can be the same one, brought from another wavevector.", "The remaining notes are on the crystal's structure and ground state.", "The crystal lies 50 meV per atom above another structure of this formula, a measured one (COD 1531189) in space group Pnma.", "In its magnetic order, a distortion strains the crystal by up to 0.2%, which is averaged out in the structure that is given."], "on_the_method": {"known_error": "We have no test on magnets or on bands as narrow as its electrons' and holes', whose masses depend strongly on the functional and the U, and whose real carriers often hop as small polarons."}}, "run_times": {"this_property": ["r²SCAN+U single point with band energies, 5 runs (40 atoms, 96 k-points, spin-polarised): from 45 s (bands at 1 k-point) to 3.9 min (bands at 320 k-points) on 16 vCPUs (AMD EPYC), summing to 12 min.", "BoltzTraP2, band interpolation and Boltzmann transport (40 atoms, 22 bands, 333 irreducible k-points): 8 s on 4 vCPUs (AMD EPYC).", "Together these used 3.3 vCPU-hours."]}}